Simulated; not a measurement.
{"formula": "MgSn2Te3", "space_group": "Fddd", "property": "orbital make-up of the electronic states", "method": {"name": "r²SCAN+rVV10, with Löwdin's projections of the states", "program": "our DFT code", "known_error": "In our tests on 61 crystals, our DFT code and VASP agreed within 0.05 eV on a centre and 1 point on a share nine times in ten, but another choice of orbitals often changes a share by 10 to 60% of itself, and typically moves a centre by 0.1 eV, or by 0.3 for an early metal's d and 0.7 for a metal's p."}, "notes": ["Our DFT code projects the states on free atoms' orbitals, made orthogonal by Löwdin's method, and our own script averages over energy, so counts and shares are approximate.", "A shell's centre is the mean energy of the middle 80% of its filled states, over all its element's atoms, and its marks are the means around their 10% and 90% points. Its count includes its share of the bonds, so a formally empty shell has one too.", "Energies are from the valence-band top, and states are counted down to −17 eV. A shell may have gaps between its marks, so its centre is a mean and needn't be a level. Weight in a distant band can pull a mark far out, and the centre too.", "The shares of the highest filled and the lowest empty state are means over any states that are degenerate with them. Those within 0.3 eV can differ, since a flatter band nearby can outweigh that state.", "The rest of the states lies in shells that aren't named, such as most elements' outer s, or in no orbital, as between the atoms. Most metals' empty p shells aren't projected on, so their neighbours' counts and shares take in part of that weight.", "These states are calculated without spin–orbit coupling, which would split Sn 5p and Te 5p.", "The remaining notes are on the crystal's structure and ground state.", "Without spin–orbit coupling, a narrow gap in r²SCAN+rVV10 of a compound of Sb, Te, Hg or Tl can be too wide as well as too narrow."], "structure": {"origin_choice": 2, "cell": {"a": 8.781, "b": 12.455, "c": 26.364}, "sites": [["Mg", "16g", 0.125, 0.125, 0.0416], ["Sn", "16g", 0.125, 0.125, 0.3751], ["Sn", "16g", 0.125, 0.125, 0.5424], ["Te", "16e", 0.3576, 0.125, 0.125], ["Te", "32h", 0.1172, 0.368, 0.2115]], "relaxed_in": "r²SCAN+rVV10", "starting_structure": "a calculated one from the Alexandria database"}, "values": {"filled_shells": {"Sn 5s": {"electrons_per_atom": 1.9, "centre_eV": -6.23, "lower_mark_eV": -9.4, "upper_mark_eV": -1.0}, "Sn 5p": {"electrons_per_atom": 1.9, "centre_eV": null, "lower_mark_eV": null, "upper_mark_eV": -1.5}, "Te 5s": {"electrons_per_atom": 1.8, "centre_eV": -11.46, "lower_mark_eV": -12.2, "upper_mark_eV": -8.2}, "Te 5p": {"electrons_per_atom": 4.6, "centre_eV": -2.88, "lower_mark_eV": -5.8, "upper_mark_eV": -1.1}}, "shares_within_0.3_eV_of_the_valence_band_top_percent": {"Te 5p": 59, "Sn 5s": 24, "Sn 5p": 10, "Te 5s": 1, "the rest": 5}, "shares_within_0.3_eV_of_the_conduction_band_bottom_percent": {"Sn 5p": 58, "Te 5p": 7, "Te 5s": 5, "Sn 5s": 1, "the rest": 30}, "shares_of_the_highest_filled_state_percent": {"Te 5p": 58, "Sn 5s": 24, "Sn 5p": 10, "Te 5s": 1, "the rest": 7}, "shares_of_the_lowest_empty_state_percent": {"Sn 5p": 60, "Te 5s": 6, "Te 5p": 1, "the rest": 32}}, "ground_state": {"method": "r²SCAN+rVV10", "program": "our DFT code", "energy_above_hull_meV_per_atom": 38, "magnetic_order": "none"}, "notes_on_the_results": {"notes": ["Part of Sn 5p lies far down, among the s bands, which pull its lower mark down to −11.2 eV, and can pull its centre too, which comes out at −4.15 eV, so neither is given as a value."]}, "run_times": {"this_property": ["Our DFT code, r²SCAN+rVV10 single point with density of states (24 atoms, 5×5×5 k-mesh, 8×8×8 k-mesh for the density of states): 2.4 min on 16 vCPUs (AMD EPYC)."]}}